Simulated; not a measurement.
{"property": "migration barrier of a dopant or an impurity", "host": "YOF", "host_structure": "rhombohedral", "guest": "Mn", "defect": "interstitial Mn", "charge": 2, "unpaired_electrons": 5, "choice_of_charge": "A rough first look in r²SCAN tried the charges +3, +2, +1 and 0. This one was taken as the lowest of those over part of the gap. It needn't be the stable one at a given Fermi level.", "definition": "The highest point of the lowest path that was found on which the guest can travel without end in at least one direction, counted from the defect's lowest form (a form is a relaxed local minimum), at a fixed charge and spin. As for diffusion in equilibrium, the path needn't pass through that form, though a guest that starts there has to get out of it first. The guest may take a host atom's site while that atom stays beside it (within 3.3 Å for the lowest form, unless the path has a lower one, and about 4.7 Å on the way, or 0.3 Å more in the larger cell). It leaves out the energy to form the defect, and any trapping at others.", "method": "Plane-wave PAW DFT in our DFT code, on the host's r²SCAN lattice, with the supercell fixed and all atoms free. Forms were relaxed from many starts and joined by climbing-image elastic bands, in r²SCAN at 420 eV, in 96 sites with one mean-value k-point. The search then went on from its low forms and hops in 288 sites with the Γ point. In all it took 119 relaxations and 73 bands in r²SCAN. r²SCAN's barrier is from single points on the deciding structures, at 520 eV with one mean-value k-point. HSE06's adds to each of those the change from r²SCAN to HSE06 in the 96-site cell, where both relaxed the forms and the bands. HSE06 had no search of its own. The number of unpaired electrons was held, and a path on which it changes could be lower. A charged cell has a uniform background, and no correction, which would nearly cancel in a barrier. There is no zero-point, thermal, spin–orbit or added dispersion term.", "known_errors": "Against measured barriers of interstitials, r²SCAN missed 13 in covalent semiconductors, mostly silicon, by 0.11 eV on average (at worst 0.75 too low); 5 of H, Li and He in TiO₂, SnO₂ and In₂O₃ by 0.42 eV on average (at worst 1.15 too low); and 10 loosely measured ones, most in nitrides, by 0.43 eV on average (at worst 1.15 too low). HSE06 did about as well. None was of a halogen or in HfO₂, ZrO₂ or Al₂O₃, and a measured barrier can include trapping or be along a harder direction. The search can miss a lower form or path. A second one, with other random starts and twice the effort, moved 3 of 97 barriers by over 0.1 eV. VASP, on the same structures, came within 0.02 eV of 18 r²SCAN barriers of closed-shell defects in hosts with a gap, on average, and 0.11 at worst.", "doubts": ["Some of these results are doubtful; see the notes after them."], "migration_barrier_eV": {"r2SCAN": 3.1, "HSE06": 3.22}, "r2SCAN_barrier_is_for_travel": "within the (0 0 1) plane", "directions": {"about": "These are r²SCAN's as relaxed, and those by extent count from form A. Directions and planes are in the conventional cell, and stand for their equivalents, which together may span more dimensions than one path does. All but the lowest had a lighter search, and so are upper bounds.", "r2SCAN_barriers_by_extent_of_travel_eV": {"within the (0 0 1) plane": 3.11, "in all three dimensions": 3.28}}, "path": {"about": "Structures and energies here are r²SCAN's as relaxed, before the final single points, and energies count from form A. A letter stands for all of a form's copies by symmetry, and a hop may be taken either way. Up to five of the lowest forms are listed, with those on the path. Other atoms than those named may lie well off their sites.", "forms": {"A": {"r2SCAN_energy_eV": 0.0, "is": "Mn between the sites. Nearest to the guest are 2 O at 2.06 Å and 6 F at 2.27 Å."}, "B": {"r2SCAN_energy_eV": 0.62, "is": "Mn between the sites. Nearest to the guest are 6 O at 2.23 to 2.25 Å and 2 F at 2.52 to 2.53 Å."}, "C": {"r2SCAN_energy_eV": 2.19, "is": "Mn 0.6 Å from a site of Y, with a displaced Y atom 3.1 Å from it. Nearest to the guest are 3 O at 2.02 Å and 1 O at 2.31 Å."}, "D": {"r2SCAN_energy_eV": 3.05, "is": "Mn 0.8 Å from a site of O, with a displaced O atom 1.8 Å from it. Nearest to the guest are 4 O at 1.81 to 2.02 Å."}, "E": {"r2SCAN_energy_eV": 3.2, "is": "Mn 0.7 Å from a site of Y, with a displaced Y atom 2.8 Å from it. Nearest to the guest are 1 O at 1.97 Å, 3 F at 2.09 to 2.26 Å and 1 O at 2.24 Å."}}, "hops": [{"hop": 1, "between": ["B", "D"], "largest_moves": "Mn by 2.2 Å and O by 1.1 Å", "r2SCAN_energies_along_it_eV": [0.62, 0.82, 1.48, 2.48, 3.11, 3.05], "is_the_highest": true}], "a_sequence_of_hops_that_repeats": [1, 1], "at_the_highest_saddle": "Nearest to the guest are 3 O at 1.81 to 1.95 Å.", "r2SCAN_top_of_the_lowest_path_found_that_passes_through_A_as_relaxed_eV": 3.28}, "r2SCAN_as_relaxed_by_sites_in_the_supercell_eV": {"96": 2.85, "288": 3.11, "96, for the larger cell's form and saddle": 2.85}, "structures": {"about": "The cells are the host's r²SCAN ones. The atoms are those within 4.5 Å of the guest, in Å from it, as r²SCAN relaxed them. The saddle needn't lie beside the lowest form.", "space_group": "R-3m (166)", "conventional_cell_ang": [[3.796, 0.0, 0.0], [-1.898, 3.288, 0.0], [0.0, 0.0, 18.905]], "supercell_ang": [[15.185, 0.0, 0.0], [7.593, 13.151, 0.0], [0.0, 0.0, 18.905]], "lowest_form": ["Mn 0.00 0.00 0.00", "O 0.00 0.00 -2.06", "O 0.00 0.00 2.06", "F 0.00 2.18 0.63", "F -1.89 1.09 -0.63", "F 0.00 -2.18 -0.63", "F 1.89 1.09 -0.63", "F 1.89 -1.09 0.63", "F -1.89 -1.09 0.63", "Y 2.03 1.17 1.82", "Y 0.00 -2.35 1.82", "Y -2.03 1.17 1.82", "Y 0.00 2.34 -1.83", "Y -2.03 -1.17 -1.83", "Y 2.03 -1.17 -1.83", "F 0.00 4.39 -0.70", "F 3.81 -2.20 -0.70", "F 3.81 2.20 0.70", "F -3.81 -2.20 -0.70", "F 0.00 -4.39 0.70", "F -3.81 2.20 0.70", "O -1.91 3.30 -2.31", "O -1.91 -3.30 2.31", "O 1.90 3.31 2.31", "O -3.82 0.00 2.31", "O 1.90 -3.31 -2.31", "O 3.82 -0.01 2.31", "O -3.82 0.00 -2.31", "O -1.90 3.31 2.31", "O 1.91 3.30 -2.31", "O 1.91 -3.30 2.31", "O 3.82 0.00 -2.31", "O -1.90 -3.31 -2.31"], "highest_saddle": ["Mn 0.00 0.00 0.00", "O 0.40 -0.23 1.75", "O 0.46 1.66 -0.91", "O -1.20 -1.23 -0.91", "O 1.93 -1.12 -0.77", "Y 0.57 -0.33 -2.32", "Y 0.49 2.12 1.68", "Y -1.59 -1.49 1.68", "F -1.36 0.78 -2.70", "Y 2.37 -1.37 1.52", "F -1.63 0.94 2.56", "O -1.36 3.02 0.82", "O -3.30 -0.33 0.82", "F 2.47 0.96 2.50", "F 0.41 -2.62 2.50", "Y -1.44 3.03 -1.46", "Y -3.34 -0.26 -1.46", "F 2.39 0.82 -2.72", "F 0.49 -2.48 -2.72", "O -3.29 1.90 -0.89", "O 2.29 3.06 0.82", "O -1.51 -3.51 0.82", "Y -3.34 1.93 1.39", "Y 2.35 3.04 -1.45", "Y -1.46 -3.55 -1.45", "O 4.20 -0.29 0.79", "O 2.35 -3.49 0.79", "F 0.44 1.98 3.88", "F -1.49 -1.37 3.88", "F 0.46 -0.27 -4.40", "Y 4.24 -0.22 -1.44", "Y 2.31 -3.56 -1.44"]}, "notes_on_the_results": {"doubts": ["In r²SCAN the search met a form with two or more host atoms on other elements' sites, 2.6 eV under the path's top. It doesn't follow such forms, and a path through them could be lower."]}, "warnings_in_any_run_including_those_set_aside": {"cutoff_below_recommended": "The cutoff of 420 eV is below the recommended 500 eV.", "changed_spin": "The magnetic moment of an atom or the cell changed by 0.8 Bohr magnetons between two SCF runs.", "changed_orbitals": "An atom's p, d or f electrons moved to other orbitals or atoms between two SCF runs.", "neb_end_point": "The first end point is at least 2.391 eV higher than another geometry on the same side of the energy maximum, so the barrier from this end point is underestimated."}, "run_times": ["a first look at one charge, with several r²SCAN relaxations side by side, in our DFT code (97 atoms): 634 s on 16 vCPUs (AMD EPYC).", "a stretch of the search, which is many r²SCAN relaxations and elastic bands, in our DFT code, 3 runs (97 atoms): 3,353 to 6,539 s each on 16 vCPUs (AMD EPYC).", "r²SCAN single point, in our DFT code, 3 runs (97 atoms): 26 to 47 s each on 16 vCPUs (AMD EPYC).", "a stretch of the search, which is many r²SCAN relaxations and elastic bands, in our DFT code, 2 runs (289 atoms): 2,510 to 6,701 s each on 32 vCPUs (AMD EPYC).", "r²SCAN single point, at the higher cutoff and on the finer mesh, in our DFT code, 3 runs (289 atoms): 237 to 273 s each on 16 vCPUs (AMD EPYC).", "relaxations in r²SCAN and then in HSE06, in our DFT code (97 atoms): 215 s on 16 vCPUs (AMD EPYC).", "elastic bands in r²SCAN and then in HSE06, with their ends' relaxations, in our DFT code, 2 runs (97 atoms): 1,119 to 1,377 s each on 16 vCPUs (AMD EPYC).", "HSE06 single point, in our DFT code (97 atoms): 164 s on 16 vCPUs (AMD EPYC)."]}